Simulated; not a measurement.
{"material": "amorphous Si₀.₈Sc₀.₂O₁.₆₃N₀.₁₈ on monolayer WSe₂", "family": "amorphous insulators on monolayer channels", "design": {"channel": "WSe2", "host": "Si", "guest": "Sc", "share": 0.2, "nitrogen": 0.1}, "what": "one cell of amorphous Si₀.₈Sc₀.₂O₁.₆₃N₀.₁₈", "formula": "Sc8N8O66Si33", "method": "Quenched from the melt with the learned potential PET-MAD, which also gave the vibrations, and relaxed with its cell in r²SCAN (our DFT code). The gap with vibrations is from one snapshot, so its difference from the gap at rest is noisy. A gap is at Γ. It passes over one filled level for every 20 anions, and up to as many empty ones that are spread over fewer than ten atoms. The optical permittivity is from r²SCAN in VASP.", "check_against_measurements": {"summary": "This method failed its check, against 20 barriers for holes by photoemission on MoS₂ and WS₂ of one or more layers. A change of insulator was 1.31 eV off (root mean square), where 0.5 was allowed and predicting no change gives 1.28. The values were 1.0 eV off, and the worst, one each of TiO₂ and ZnO, 2.5 eV. Three changes of channel on silica were 0.95 eV off, against 0.57. Six conduction edges by internal photoemission were from 0.4 eV too low to 1.4 eV too high. These figures are from before hydrogen was tethered to the anions in the melt. The channel's gap, which the barrier for electrons subtracts, is unchecked, as are the density, the permittivity and the bonds.", "properties": {}}, "caveats": ["By our own rule, a cell is partly crystallised if its cations' strongest Bragg peak is over half a perfect crystal's. Glassy ones have 0.15 to 0.4 of it, and some lie between.", "The hybrid's gaps of these glasses can miss those of real films by about 2 eV either way. Silica's is 9.9 eV against a measured 8.9 (Afanas'ev and Stesmans, 2000)."], "quench_ps": 14.1, "partly_crystallised": false, "density_g_cm3": 2.488, "optical_permittivity_zz": 2.537, "gap_ev": {"r2scan": 4.236, "hse06": 5.513, "dielectric_dependent_pbe0": 7.776, "dielectric_dependent_pbe0_with_vibrations": 7.197}, "cations": {"Sc": {"anions_around": 5.375, "median_bond_angstrom": 2.118}, "Si": {"anions_around": 4.0, "median_bond_angstrom": 1.634}}, "largest_force_left_ev_angstrom": 0.052, "structure_from_learned_potential": {"lattice_angstrom": [[11.805, 0.0, 0.0], [0.0, 11.805, 0.0], [0.0, 0.0, 11.805]], "sites_fractional": [["O", 0.1818, 0.47, 0.005], ["O", 0.104, 0.2784, 0.9373], ["O", 0.5894, 0.9332, 0.0256], ["O", 0.5328, 0.3153, 0.8288], ["Si", 0.0255, 0.5223, 0.4606], ["O", 0.6356, 0.5184, 0.789], ["O", 0.4105, 0.8761, 0.8383], ["Si", 0.06, 0.1236, 0.4361], ["Si", 0.8659, 0.2244, 0.5929], ["Si", 0.3937, 0.906, 0.7054], ["N", 0.0829, 0.8973, 0.9502], ["Sc", 0.7909, 0.7813, 0.6287], ["Si", 0.0185, 0.9645, 0.2408], ["O", 0.4582, 0.6067, 0.2478], ["Si", 0.6591, 0.3023, 0.5015], ["O", 0.9094, 0.899, 0.1942], ["Si", 0.854, 0.4436, 0.926], ["Si", 0.6061, 0.8227, 0.1018], ["Si", 0.2071, 0.2032, 0.8865], ["Si", 0.906, 0.4647, 0.6716], ["O", 0.9076, 0.4137, 0.7999], ["O", 0.1914, 0.1669, 0.7516], ["O", 0.104, 0.3431, 0.1632], ["O", 0.8252, 0.5798, 0.68], ["Si", 0.1718, 0.0558, 0.6713], ["Si", 0.46, 0.2444, 0.9223], ["O", 0.7388, 0.3753, 0.9664], ["O", 0.6297, 0.8291, 0.5677], ["O", 0.4992, 0.7543, 0.4199], ["N", 0.2714, 0.921, 0.1003], ["O", 0.4555, 0.5013, 0.915], ["Sc", 0.4611, 0.5778, 0.0587], ["O", 0.8067, 0.9536, 0.6425], ["O", 0.5287, 0.7314, 0.032], ["Si", 0.6442, 0.0586, 0.3026], ["O", 0.1186, 0.8698, 0.2686], ["Si", 0.516, 0.451, 0.8077], ["Si", 0.4405, 0.7349, 0.2925], ["N", 0.5219, 0.2759, 0.0526], ["O", 0.9298, 0.742, 0.038], ["O", 0.5374, 0.8154, 0.2282], ["O", 0.5388, 0.1125, 0.2315], ["O", 0.8065, 0.7593, 0.4517], ["O", 0.3352, 0.1975, 0.1884], ["Si", 0.8221, 0.6474, 0.3678], ["O", 0.6977, 0.9449, 0.2512], ["O", 0.5001, 0.99, 0.682], ["O", 0.1437, 0.0814, 0.5392], ["N", 0.3115, 0.7863, 0.2951], ["N", 0.464, 0.4481, 0.4469], ["O", 0.6068, 0.0019, 0.427], ["Si", 0.05, 0.3198, 0.2891], ["Si", 0.6471, 0.3589, 0.0704], ["O", 0.2779, 0.9688, 0.6744], ["O", 0.1063, 0.6583, 0.9352], ["Si", 0.0852, 0.3778, 0.0323], ["O", 0.0753, 0.0375, 0.1385], ["O", 0.0658, 0.9833, 0.722], ["O", 0.5416, 0.2339, 0.4779], ["O", 0.7074, 0.3554, 0.3823], ["Sc", 0.1541, 0.6974, 0.2992], ["Si", 0.1867, 0.6038, 0.0368], ["O", 0.6028, 0.4786, 0.1249], ["Sc", 0.5799, 0.4952, 0.2991], ["O", 0.2755, 0.0254, 0.3142], ["O", 0.0185, 0.4974, 0.5995], ["O", 0.5557, 0.6173, 0.5798], ["O", 0.9553, 0.4253, 0.0148], ["O", 0.8904, 0.6897, 0.2545], ["N", 0.1311, 0.2038, 0.3384], ["O", 0.8919, 0.5473, 0.427], ["O", 0.8125, 0.5751, 0.9068], ["O", 0.4694, 0.1114, 0.9024], ["Si", 0.1601, 0.9862, 0.0377], ["Si", 0.8177, 0.0443, 0.7509], ["Si", 0.4479, 0.3119, 0.4086], ["Si", 0.0227, 0.7621, 0.9414], ["O", 0.1271, 0.6224, 0.1595], ["O", 0.3245, 0.2709, 0.9083], ["Sc", 0.5577, 0.9866, 0.8684], ["Si", 0.5182, 0.7451, 0.5569], ["O", 0.9983, 0.0235, 0.3623], ["Sc", 0.6364, 0.0189, 0.5943], ["O", 0.8565, 0.3592, 0.5989], ["Si", 0.7838, 0.2747, 0.286], ["O", 0.7422, 0.1488, 0.3264], ["O", 0.8905, 0.9971, 0.8556], ["O", 0.8812, 0.1594, 0.7113], ["Sc", 0.3707, 0.8122, 0.9965], ["Si", 0.5187, 0.4831, 0.5734], ["O", 0.0781, 0.4229, 0.3822], ["Si", 0.0075, 0.9286, 0.8312], ["O", 0.6357, 0.4064, 0.5868], ["N", 0.9157, 0.2967, 0.2847], ["O", 0.097, 0.6353, 0.4393], ["O", 0.4909, 0.3251, 0.2739], ["O", 0.7135, 0.7361, 0.7697], ["O", 0.6915, 0.6197, 0.3364], ["O", 0.4121, 0.7925, 0.6273], ["Si", 0.2673, 0.1645, 0.3072], ["O", 0.4465, 0.4628, 0.6881], ["O", 0.9588, 0.1863, 0.5043], ["O", 0.6854, 0.0619, 0.775], ["Si", 0.2579, 0.9073, 0.242], ["Si", 0.8642, 0.7769, 0.1507], ["Sc", 0.6584, 0.8366, 0.3723], ["O", 0.3393, 0.2301, 0.4066], ["O", 0.9683, 0.7941, 0.8138], ["O", 0.733, 0.1949, 0.5552], ["Si", 0.4721, 0.2221, 0.1791], ["O", 0.2028, 0.085, 0.9545], ["N", 0.3142, 0.6621, 0.0314], ["O", 0.7314, 0.7715, 0.1213], ["O", 0.7135, 0.2947, 0.1697], ["Si", 0.7397, 0.6052, 0.7934]]}, "structure_after_r2scan": {"lattice_angstrom": [[11.844, -0.046, 0.175], [-0.046, 12.002, -0.063], [0.175, -0.063, 11.529]], "sites_fractional": [["O", 0.177, 0.4792, 0.9953], ["O", 0.105, 0.2848, 0.9314], ["O", 0.5592, 0.9169, 0.0266], ["O", 0.5348, 0.3127, 0.823], ["Si", 0.0291, 0.5254, 0.4539], ["O", 0.6268, 0.5234, 0.8006], ["O", 0.3993, 0.8796, 0.842], ["Si", 0.0577, 0.1236, 0.4352], ["Si", 0.8606, 0.2245, 0.5974], ["Si", 0.3861, 0.9079, 0.7061], ["N", 0.0853, 0.9022, 0.9439], ["Sc", 0.7879, 0.7856, 0.63], ["Si", 0.0239, 0.9554, 0.2448], ["O", 0.4549, 0.6044, 0.2549], ["Si", 0.6551, 0.3039, 0.5093], ["O", 0.9178, 0.8852, 0.2007], ["Si", 0.8553, 0.445, 0.9273], ["Si", 0.6092, 0.8101, 0.0901], ["Si", 0.2088, 0.2074, 0.8856], ["Si", 0.9056, 0.4647, 0.6687], ["O", 0.9137, 0.417, 0.7994], ["O", 0.1988, 0.1704, 0.7475], ["O", 0.1084, 0.3473, 0.1588], ["O", 0.819, 0.572, 0.6791], ["Si", 0.1726, 0.0607, 0.6682], ["Si", 0.4601, 0.2465, 0.9225], ["O", 0.741, 0.3733, 0.9635], ["O", 0.628, 0.8309, 0.5742], ["O", 0.5032, 0.7574, 0.422], ["N", 0.273, 0.9253, 0.0945], ["O", 0.4461, 0.4789, 0.9296], ["Sc", 0.4583, 0.5718, 0.0645], ["O", 0.8044, 0.9562, 0.642], ["O", 0.5392, 0.7127, 0.0251], ["Si", 0.6469, 0.0602, 0.3025], ["O", 0.1278, 0.868, 0.273], ["Si", 0.5122, 0.447, 0.8137], ["Si", 0.4489, 0.7341, 0.293], ["N", 0.5267, 0.273, 0.0528], ["O", 0.9422, 0.737, 0.0297], ["O", 0.5578, 0.7988, 0.2269], ["O", 0.5418, 0.1109, 0.232], ["O", 0.8025, 0.7558, 0.4492], ["O", 0.3395, 0.196, 0.1891], ["Si", 0.8158, 0.6419, 0.3659], ["O", 0.7017, 0.9484, 0.2495], ["O", 0.494, 0.9911, 0.6848], ["O", 0.146, 0.0862, 0.5346], ["N", 0.3262, 0.7955, 0.285], ["N", 0.4602, 0.4454, 0.4531], ["O", 0.6073, 0.0036, 0.4298], ["Si", 0.0508, 0.319, 0.2865], ["Si", 0.6483, 0.3572, 0.071], ["O", 0.2727, 0.9691, 0.6715], ["O", 0.1236, 0.6703, 0.919], ["Si", 0.085, 0.3842, 0.0277], ["O", 0.076, 0.0313, 0.141], ["O", 0.0607, 0.9972, 0.7202], ["O", 0.5369, 0.2369, 0.4881], ["O", 0.707, 0.3528, 0.3869], ["Sc", 0.1703, 0.6984, 0.2901], ["Si", 0.1886, 0.6106, 0.0276], ["O", 0.602, 0.4748, 0.1263], ["Sc", 0.5752, 0.4891, 0.3038], ["O", 0.2767, 0.0284, 0.3164], ["O", 0.0177, 0.5015, 0.5952], ["O", 0.5499, 0.6196, 0.584], ["O", 0.9545, 0.4286, 0.0177], ["O", 0.8666, 0.681, 0.2399], ["N", 0.1294, 0.2038, 0.3348], ["O", 0.8978, 0.5524, 0.4205], ["O", 0.8101, 0.5727, 0.9103], ["O", 0.4631, 0.1143, 0.9063], ["Si", 0.1624, 0.988, 0.0339], ["Si", 0.8136, 0.0433, 0.7555], ["Si", 0.4447, 0.3103, 0.417], ["Si", 0.0337, 0.7667, 0.9299], ["O", 0.1201, 0.6322, 0.1507], ["O", 0.3255, 0.273, 0.911], ["Sc", 0.5452, 0.9889, 0.8705], ["Si", 0.5179, 0.7462, 0.5616], ["O", 0.9993, 0.0187, 0.3667], ["Sc", 0.6344, 0.0214, 0.5992], ["O", 0.8569, 0.3575, 0.5987], ["Si", 0.7846, 0.2751, 0.2873], ["O", 0.7423, 0.1506, 0.327], ["O", 0.885, 0.9934, 0.8589], ["O", 0.8717, 0.1611, 0.7188], ["Sc", 0.381, 0.8123, 0.0038], ["Si", 0.515, 0.4862, 0.579], ["O", 0.0798, 0.4219, 0.3793], ["Si", 0.0056, 0.9335, 0.8288], ["O", 0.6314, 0.4109, 0.5927], ["N", 0.9171, 0.2936, 0.2845], ["O", 0.1063, 0.6336, 0.4297], ["O", 0.4928, 0.3199, 0.2793], ["O", 0.7161, 0.7321, 0.7735], ["O", 0.6872, 0.6023, 0.3494], ["O", 0.4081, 0.7942, 0.6295], ["Si", 0.2671, 0.1652, 0.3097], ["O", 0.4412, 0.4663, 0.697], ["O", 0.9544, 0.1811, 0.5078], ["O", 0.6807, 0.0569, 0.7828], ["Si", 0.2645, 0.9128, 0.2401], ["Si", 0.867, 0.774, 0.14], ["Sc", 0.6628, 0.8426, 0.3726], ["O", 0.3356, 0.2301, 0.4129], ["O", 0.9749, 0.7997, 0.8038], ["O", 0.7272, 0.198, 0.5624], ["Si", 0.4762, 0.2189, 0.1814], ["O", 0.199, 0.0921, 0.9549], ["N", 0.3186, 0.663, 0.0355], ["O", 0.7421, 0.7899, 0.0906], ["O", 0.7152, 0.2961, 0.1705], ["Si", 0.7368, 0.6021, 0.7971]]}, "run_times": ["r²SCAN and HSE06 on the channel in our DFT code, 2 runs (3 to 12 atoms): 24 to 45 s each on 16 vCPUs (AMD EPYC, Intel Xeon).", "melt, quench and vibrations of the glass with PET-MAD, 6 runs (115 atoms): 2,435 to 3,350 s each on 4 vCPUs (AMD EPYC).", "r²SCAN relaxation of the glass in our DFT code, 6 runs (115 atoms): 192 to 335 s each on 16 vCPUs (AMD EPYC, Intel Xeon).", "levels of the glass in our DFT code, once with HSE06 and twice with dielectric-dependent PBE0, 6 runs (115 atoms): 290 to 438 s each on 16 vCPUs (AMD EPYC, Intel Xeon).", "melt and quench of the film with PET-MAD, 16 runs (152 atoms): 2,594 to 3,321 s each on 4 vCPUs (AMD EPYC).", "relaxation of the sheet on the film with PET-MAD and D3, 16 runs (188 atoms): 354 to 867 s each on 4 vCPUs (AMD EPYC, Intel Xeon).", "r²SCAN+rVV10 relaxation of the stack in our DFT code, 16 runs (188 atoms): 85 to 270 s each on 16 vCPUs (AMD EPYC, Intel Xeon)."]}